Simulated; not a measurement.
{"formula": "CaCd2Cl6", "space_group": "R3", "property": "effective masses", "method": {"name": "r²SCAN+rVV10 without spin–orbit coupling or phonons, as the bare bands' conductivity masses, averaged over each edge's carriers at 300 K", "program": "The DFT code and BoltzTraP2 26.3.1", "known_error": "We have no test on bands as narrow as its holes', whose masses depend strongly on the functional, and whose real carriers often hop as small polarons, while in our tests the electrons' masses of 12 semiconductors were 8% off HSE06's."}, "notes": ["A carrier's mass is the harmonic mean over directions.", "The distance to the next band is the least at one k-point, among the states within 0.1 eV of the edge.", "Coordinates of k are in the reciprocal axes of the conventional cell.", "The remaining notes are on the crystal's structure and ground state.", "The gap of a halide in r²SCAN+rVV10 is typically 25 to 35% too narrow, by our tests."], "values": {"electron_mass_mₑ": 0.48, "electron_masses_by_direction_mₑ": {"in the ab plane": 0.45, "along c": 0.56}, "electron_density_of_states_mass_mₑ": 0.47, "effective_density_of_conduction_states_at_300_K_per_cm3": 8e+18, "conduction_bottom_at": "Γ", "distance_to_the_next_conduction_band_eV": 1.65, "hole_mass_mₑ": 6.3, "hole_masses_by_direction_mₑ": {"in the ab plane": 8.5, "along c": 4.1}, "hole_density_of_states_mass_mₑ": 15, "effective_density_of_valence_states_at_300_K_per_cm3": 1.4e+21, "valence_top_at": "near k = (0.17, 0.12, 0.07)", "distance_to_the_next_valence_band_eV": 0.0}, "structure": {"cell": {"a": 6.656, "c": 18.138}, "sites": [["Ca", "3a", 0, 0, 0], ["Cd", "3a", 0, 0, 0.3113], ["Cd", "3a", 0, 0, 0.5012], ["Cl", "9b", 0.0051, 0.326, 0.9043], ["Cl", "9b", 0.0222, 0.6575, 0.0724]], "relaxed_in": "r²SCAN+rVV10", "starting_structure": "a calculated one from the Alexandria database"}, "ground_state": {"method": "r²SCAN+rVV10", "program": "dft", "energy_above_hull_meV_per_atom": 43, "magnetic_order": "none"}, "notes_on_the_results": {"notes": ["The valence band comes within 0.02 eV of its top at a point near k = (0, 0, 0.4) too."]}, "run_times": {"this_property": ["r²SCAN+rVV10 single point with band energies, 2 runs (9 atoms, 50 k-points): 9 s (bands at 1 k-point) and 22 s (bands at 43 k-points) on 4 vCPUs (Intel Xeon).", "r²SCAN+rVV10 single point with band energies, 4 runs (9 atoms, 50 k-points): from 21 s (bands at 320 k-points) to 39 s (bands at 263 k-points) on 16 vCPUs (Intel Xeon), summing to 2.0 min.", "BoltzTraP2, band interpolation and Boltzmann transport (9 atoms, 8 bands, 556 irreducible k-points): 6 s on 4 vCPUs (Intel Xeon).", "Together these used 35 vCPU-minutes."]}}